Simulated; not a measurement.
{"formula": "ZnS", "space_group": "R3m", "property": "point defect", "of": {"defect": "S on Zn's site", "site": ["Zn", "3a", 0, 0, 0]}, "method": {"name": "r²SCAN supercell at one k-point, searched from several starting structures in PBEsol, corrected for its size, and set against HSE06's band edges", "program": "VASP 6.6.1, with our DFT code for the band edges and the permittivity, and pydefect 0.10.1 for the correction", "known_error": "This sort of defect wasn't checked systematically, but donors' levels deeper than 0.1 eV were 0.4 eV from measured ones on average, and anion vacancies' 0.6 eV; formation energies were 0.5 eV off for Schottky and Frenkel pairs, nearly all in halides, and a like calculation of neutral oxygen vacancies was 0.8 eV off."}, "notes": ["The remaining notes are on the crystal's structure and ground state.", "The gap in r²SCAN is typically 20 to 30% too narrow, by our tests."], "caution": "Some of these results are doubtful; see the notes after them.", "structure": {"cell": {"a": 3.807, "c": 46.802}, "sites": [["Zn", "3a", 0, 0, 0], ["Zn", "3a", 0, 0, 0.1334], ["Zn", "3a", 0, 0, 0.2667], ["Zn", "3a", 0, 0, 0.4001], ["Zn", "3a", 0, 0, 0.5335], ["S", "3a", 0, 0, 0.0499], ["S", "3a", 0, 0, 0.1833], ["S", "3a", 0, 0, 0.3166], ["S", "3a", 0, 0, 0.45], ["S", "3a", 0, 0, 0.5834]], "relaxed_in": "r²SCAN", "starting_structure": "a measured one from the Crystallography Open Database"}, "values": {"host_band_gap_eV": 3.42, "stable_charges": [2, 1, 0, -1, -2], "transition_levels": [{"charges": "+2/+1", "above_valence_band_eV": 0.11, "below_conduction_band_eV": 3.31}, {"charges": "+1/0", "above_valence_band_eV": 0.71, "below_conduction_band_eV": 2.71}, {"charges": "0/-1", "above_valence_band_eV": 2.0, "below_conduction_band_eV": 1.42}, {"charges": "-1/-2", "above_valence_band_eV": 2.05, "below_conduction_band_eV": 1.37}], "formation_energy_with_fermi_level_at_valence_band_top_eV": {"+2": 1.57, "+1": 1.68, "0": 2.4, "-1": 4.4, "-2": 6.45}, "formation_energy_with_fermi_level_in_mid_gap_eV": 2.4, "growth_for_these_energies": {"favours_the_defect": "most", "chemical_potentials_from_elements_at_0_K_eV": {"S": 0.0, "Zn": -1.96}, "in_equilibrium_with": ["elemental S"]}, "opposite_growth": {"chemical_potentials_from_elements_at_0_K_eV": {"S": -1.96, "Zn": 0.0}, "in_equilibrium_with": ["elemental Zn"], "adds_to_formation_energy_eV": 3.92}, "unpaired_electrons": {"+2": 0, "+1": 1, "0": 0, "-1": 1, "-2": 0}, "capture_of_a_carrier": {"charge_before": -1, "captures": "hole", "zero_phonon_line_eV": 2.0, "relaxation_energy_eV": 0.88, "mean_phonon_energy_meV": 21, "huang_rhys_factor": 42.2, "classical_barrier_to_nonradiative_capture_eV": 0.36, "emission_peak_if_radiative_eV": 1.12, "emission_width_at_300_K_eV": 0.52}}, "ground_state": {"method": "r²SCAN", "program": "our DFT code", "energy_above_hull_meV_per_atom": 0, "magnetic_order": "none"}, "notes_on_the_results": {"notes": ["Charges from +4 to −2 were calculated, in a supercell of 70 atoms whose images lie 10.1 Å apart. There, at one k-point, VASP relaxed 27 defect structures with PBEsol, and then, with r²SCAN, the best at each charge that the defect held. A relaxation stops, often at its first step in the second functional, once it is predicted to gain under 4 meV more in the first or 8 meV in the second, and that gain is counted. One that runs out of steps may have up to 50 meV left. The size correction (after Kumagai and Oba) uses a static permittivity of 8.3 to 8.7 by axis. Of three sites it is on the one that is lowest at a charge of +4, by 0.02 and 0.02 eV in PBEsol. Its other charges were started only there, and on another site its levels may differ. Of the five sites that Zn has, only three were calculated.", "Aligned by the mean electrostatic potential, HSE06's valence-band top lies 0.46 eV below r²SCAN's, and its conduction-band bottom 0.20 eV above r²SCAN's, whose gap is 2.77 eV with the supercell's settings. Unless it is said below, a deep level stays put while those edges move, so its depth changes by that edge's shift.", "At a charge of +2, it has 4 S at 2.12 to 2.51 Å, where Zn had 4 S at 2.33 Å. At a charge of +1, with one unpaired electron and 67% of the atoms' spin on two S, it has 3 S at 2.18 to 2.62 Å, where Zn had 4 S at 2.33 Å, and lies 0.5 Å off the site. At a charge of 0, it has 3 S at 2.30 to 2.37 Å, where Zn had 4 S at 2.33 Å, and lies 0.8 Å off the site. At a charge of −1, with one unpaired electron and 55% of the atoms' spin on one S, it has 2 S at 2.11 to 2.57 Å, where Zn had 4 S at 2.33 Å, and lies 1.1 Å off the site. At a charge of −2, it has 1 S at 2.10 Å and 1 Zn at 2.27 Å, where Zn had 4 S at 2.33 Å, and lies 1.5 Å off the site, and one S atom has moved 0.9 Å away from the defect's site.", "At a charge of −1 the defect can capture a hole from the valence-band top, which frees 2.00 eV. The atoms then move, by 5.2 amu^½ Å in mass-weighted distance, and give 0.88 eV to phonons, so the emission peaks at 1.12 eV. Of that relaxation, 0.09 eV is the correction for the cell's size, mostly for the ions' polarisation beyond it. The motion and its forces are only those within the cell. By the forces that set off that motion, the phonons' mean energy is 21 meV, and so the Huang–Rhys factor is 42. That makes the band 0.32 eV wide at half its height in the cold, and 0.52 eV at 300 K. The two states' parabolas cross 0.36 eV up, which is the classical barrier to capture without light. Any error in HSE06's gap passes into these energies. Stiff modes rule the phonons' mean energy, so the Huang–Rhys factor is a lower bound. In our tests in GaN, this method's emission peaks were 0.15 to 0.9 eV too low.", "So near the valence-band top, and at so high a charge, (+2/+1) may not lie in the gap at all, given the error of the correction for the cell's size.", "With the Fermi level less than 0.20 eV below the conduction-band bottom its energy is below zero, so it would form until it had pushed the Fermi level back.", "The level (+2/+1) lies inside r²SCAN's own valence band, and would leave the gap if it moved with that edge to HSE06's. The level (+2/+1) lies so near the valence-band top that the charge +2 may not be stable. The charge −1 is stable by only 0.02 eV, which is within this method's error, so it may not be stable at all. Only the nearest neighbours are listed, so longer bonds may be left out. HSE06 often makes so wide a gap too narrow, by a few tenths of an eV or, in the widest, by over 2 eV, so levels may lie further from one edge or both than is given, and one just inside the true gap may be missed. The edges' error also passes into the formation energies of charged states, and of those with a shallow or localised carrier.", "Another form of this crystal is 2 meV per atom lower, so this one may be unstable to a distortion that this supercell can't hold."]}, "run_times": {"this_property": ["Our DFT code, r²SCAN single point (10 atoms, 64 k-points): 6 s on 4 vCPUs (Intel Xeon).", "Our DFT code, HSE06 single point (10 atoms, 64 k-points): 31 s on 16 vCPUs (Intel Xeon).", "Our DFT code, r²SCAN single point with band energies (10 atoms, 121 k-points, bands at 4 k-points): 17 s on 4 vCPUs (Intel Xeon).", "Our DFT code, r²SCAN DFPT Γ-point phonons, permittivity and Born charges with their ground state (10 atoms, 100 k-points, 240-point k-mesh for the field's response in a reduced basis): 8.2 min on 16 vCPUs (Intel Xeon).", "pydefect, finite-size charge corrections, 26 runs: 2 to 3 s each on 4 vCPUs (AMD EPYC), summing to 56 s.", "Its runs, timed or not, include those on the perfect crystal, and any on an element, but not those behind its hull of competing phases."]}}